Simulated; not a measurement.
{"formula": "LaNbO4", "space_group": "I4_1/a", "property": "lattice thermal conductivity", "of": {"temperature_K": 600}, "method": {"name": "the phonons' Boltzmann equation with three-phonon, four-phonon and isotope scattering, and wave-like tunnelling between branches, on forces from r²SCAN", "program": "The DFT code, phono3py 4.13 and FourPhonon 1.3, with our own scripts for the force constants", "known_error": "In our test of r²SCAN near 300 K on 7 crystals with such strongly damped phonons, it was typically a factor of 1.4 from the measured value, and mostly too low."}, "notes": ["The crystal is taken as perfectly ordered, and any mixing of its elements on one kind of site, as in a solid solution, would usually lower the conductivity, and greatly if their masses differ widely.", "The conductivity is a mean over directions, for the perfect lattice as it is at 0 K, whether or not that survives to this temperature.", "The force constants were fitted to the forces in 118 randomly displaced supercells, with Born charges found by perturbation theory with r²SCAN.", "The strongest bonds set the cubic forces' share, which says little of a loosely held atom.", "The carriers' medians are weighted by the heat that each mode carries, and that of the free path needn't be the product of the other two. These medians follow whichever modes still carry the heat, so more scattering can raise them.", "Branches are counted from the lowest at each wavevector.", "The phonons' mesh has 810 wavevectors, and a listed mode's share of the heat is that of all its equivalent wavevectors together. The modes nearest Γ also stand for the longer waves that the mesh misses, so their shares, and those of the lowest frequencies, depend on the mesh.", "Tunnelling between branches is in the conductivity, and is left out of the shares of the heat and of the medians.", "The grains' walls are taken to scatter every phonon. The values by axis within one grain have the bulk crystal's tunnelling.", "Wavevectors q are in the reciprocal axes of the conventional cell.", "The remaining notes are on the crystal's structure and ground state.", "In a wide-gap oxide of Ti, V, Nb, Ta, Mo or W, the gap in r²SCAN is typically 0 to 15% below the measured edge of absorption, by our tests."], "caution": "Some of these results are doubtful; see the notes after them.", "structure": {"origin_choice": 2, "cell": {"a": 5.406, "c": 11.625}, "sites": [["La", "4a", 0, 0.25, 0.125], ["Nb", "4b", 0, 0.25, 0.625], ["O", "16f", 0.1609, 0.0067, 0.7109]], "relaxed_in": "r²SCAN", "starting_structure": "a calculated one from the Materials Project"}, "values": {"conductivity_W_per_m_K": 1.9, "conductivity_by_axis_W_per_m_K": {"a": 2.0, "b": 2.0, "c": 1.7}, "isotopically_pure_conductivity_W_per_m_K": 1.9, "conductivity_in_100_nm_grains_W_per_m_K": 1.8, "conductivity_by_axis_within_one_100_nm_grain_W_per_m_K": {"a": 1.9, "b": 1.9, "c": 1.6}, "frequency_below_which_heat_is_carried_in_100_nm_grains_cm-1": {"50%": 70, "90%": 368}, "percent_of_heat_by_the_lowest_three_branches_in_100_nm_grains": 61, "lattice_thermal_diffusivity_mm2_per_s": 0.69, "isochoric_heat_capacity_MJ_per_m3_K": 2.72, "heat_carriers": {"median_free_path_nm": 3.4, "median_speed_km_per_s": 2.6, "median_lifetime_ps": 1.1, "percent_of_heat_capacity_that_carries_half_the_heat": 2.0}, "frequency_below_which_heat_is_carried_cm-1": {"50%": 64, "90%": 355}, "percent_of_heat_by_frequency_cm-1": {"0 to 100": 64, "100 to 200": 16, "200 to 300": 6, "300 to 400": 6, "400 to 500": 2, "500 to 600": 0, "600 to 700": 2, "over 700": 4}, "percent_of_heat_by_branch": {"1": 28, "2": 22, "3": 13, "4": 3, "5": 2, "6": 3, "7 to 36": 29}, "modes_that_carry_the_most_heat": [{"branch": 1, "at": "q = (1/9, 0, 0)", "equivalent_wavevectors": 4, "frequency_cm-1": 14, "speed_km_per_s": 6.1, "lifetime_ps": 4.9, "percent_of_heat": 3.5}, {"branch": 2, "at": "q = (1/9, 0, 1/5)", "equivalent_wavevectors": 8, "frequency_cm-1": 28, "speed_km_per_s": 3.1, "lifetime_ps": 11, "percent_of_heat": 3.3}, {"branch": 1, "at": "q = (1/9, 1/9, 0)", "equivalent_wavevectors": 4, "frequency_cm-1": 20, "speed_km_per_s": 5.6, "lifetime_ps": 5.1, "percent_of_heat": 2.6}, {"branch": 3, "at": "q = (1/9, 0, 0)", "equivalent_wavevectors": 4, "frequency_cm-1": 40, "speed_km_per_s": 6.1, "lifetime_ps": 2.6, "percent_of_heat": 1.9}, {"branch": 3, "at": "q = (1/9, 0, 1/5)", "equivalent_wavevectors": 8, "frequency_cm-1": 47, "speed_km_per_s": 5.4, "lifetime_ps": 2.0, "percent_of_heat": 1.8}, {"branch": 1, "at": "q = (1/9, 2/9, 0)", "equivalent_wavevectors": 4, "frequency_cm-1": 6, "speed_km_per_s": 8.5, "lifetime_ps": 2.0, "percent_of_heat": 1.7}, {"branch": 2, "at": "q = (1/9, 0, 0)", "equivalent_wavevectors": 4, "frequency_cm-1": 17, "speed_km_per_s": 2.5, "lifetime_ps": 14, "percent_of_heat": 1.7}, {"branch": 1, "at": "q = (1/9, 0, 1/5)", "equivalent_wavevectors": 8, "frequency_cm-1": 18, "speed_km_per_s": 3.5, "lifetime_ps": 4.3, "percent_of_heat": 1.6}], "heat_capacity_weighted_anharmonic_linewidth_percent_of_frequency": 6.7, "cubic_forces_at_classical_thermal_displacements_percent_of_harmonic": 21, "four_phonon_percent_of_heat_carrying_phonons_scattering": 11, "tunnelling_percent_of_conductivity": 33}, "ground_state": {"method": "r²SCAN", "program": "dft", "energy_above_hull_meV_per_atom": 0, "magnetic_order": "none"}, "notes_on_the_results": {"notes": ["The conductivity would be 9% higher without four-phonon scattering, and 2% lower in the relaxation-time approximation.", "Our own correction for the longest sound waves, which phono3py's mesh samples poorly, gives 6% of the conductivity.", "Tunnelling isn't calculated again for the mean values without four-phonon scattering, with one isotope of each element and in grains, but is held at 0.62 W/(m K).", "By the fitted force constants, the lowest optical mode at Γ is 87 cm⁻¹, moving the atoms mostly along c, with 65% of its kinetic energy on Nb, 24% on O and 10% on La; and the lowest mode of the waves that double the cell, at q = (1/2, 0, 1/2), is 40 cm⁻¹, with 42% of its kinetic energy on Nb, 31% on La and 27% on O.", "At 600 K its phonons are strongly damped. Heat then also shifts their frequencies, which is left out, and can change the value by a third or more.", "A separate calculation of its harmonic spectrum, by frozen waves, found no imaginary mode at its own wavevectors."]}, "run_times": {"this_property": ["Drawing of randomly displaced supercells: 2 s on 4 vCPUs (AMD EPYC).", "r²SCAN single point, 102 runs: from 8 s (36 atoms, 4 k-points) to 36 s (48 atoms, 2×2×2 k-mesh) on 4 vCPUs (AMD EPYC), summing to 37 min.", "r²SCAN single point, 20 runs: from 9 s (60 atoms, 6 k-points) to 18 s (60 atoms, 2×2×2 k-mesh) on 16 vCPUs (AMD EPYC), summing to 3.9 min.", "r²SCAN DFPT permittivity and Born charges with their ground state (12 atoms, 75 k-points, further k-points of its own for the field's response): 6 s on 16 vCPUs (AMD EPYC).", "phono3py and FourPhonon, phonon Boltzmann transport with three-phonon scattering and randomly sampled four-phonon processes, after a fit of force constants to given forces (12 atoms, 810 three-phonon q-points): 2.8 min on 16 vCPUs (AMD EPYC).", "Together these used 4.3 vCPU-hours."]}}